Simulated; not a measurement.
{"formula": "Li5Mn6O12", "space_group": "P1", "property": "effective masses", "method": {"name": "r²SCAN+U without spin–orbit coupling or phonons, as the bare bands' conductivity masses, averaged over each edge's carriers at 300 K", "program": "The DFT code and BoltzTraP2 26.3.1"}, "notes": ["A carrier's mass is the harmonic mean over directions.", "The distance to the next band is the least at one k-point, among the states within 0.1 eV of the edge.", "The moments are held in their order, which a real crystal may have lost at 300 K. Another order, even of nearly the same energy, can halve or double a heavy mass.", "Values are capped at 50 mₑ. A heavier mass is only rough, and the interpolation's noise can make it far too light.", "The calculated cell is nearly 12 copies of a smaller one. That folds the bands, so the next band can be the same one, brought from another wavevector.", "These masses can depend strongly on the U, and with the same U two codes differed by a quarter in one of our tests. Real carriers in such a crystal may hop as small polarons, which are left out.", "The remaining notes are on the crystal's structure and ground state.", "In our tests on oxides, the gap in r²SCAN with a U missed measured ones by 0.5 eV on average, and was about as often too wide as too narrow.", "r²SCAN+U can choose the wrong magnetic order, or give one to a crystal that really has none."], "caution": "Some of these results are doubtful; see the notes after them.", "structure": {"cell": {"a": 6.075, "b": 6.444, "c": 6.423, "alpha": 98, "beta": 104.01, "gamma": 111.34}, "sites": [["Li", "1a", 0, 0, 0], ["Li", "1a", 0.0126, 0.3473, 0.3407], ["Li", "1a", 0.5014, 0.3488, 0.3429], ["Li", "1a", 0.5192, 0.9973, 0.9895], ["Li", "1a", 0.9621, 0.656, 0.6681], ["Mn", "1a", 0.2581, 0.5118, 0.9997], ["Mn", "1a", 0.2659, 0.1837, 0.6692], ["Mn", "1a", 0.2706, 0.8467, 0.3364], ["Mn", "1a", 0.7628, 0.8399, 0.3438], ["Mn", "1a", 0.7617, 0.1724, 0.6725], ["Mn", "1a", 0.7578, 0.509, 0.0073], ["O", "1a", 0.0901, 0.3872, 0.6801], ["O", "1a", 0.1514, 0.7582, 0.0163], ["O", "1a", 0.1597, 0.093, 0.3532], ["O", "1a", 0.3671, 0.5959, 0.3121], ["O", "1a", 0.3742, 0.2701, 0.9855], ["O", "1a", 0.4267, 0.9714, 0.6579], ["O", "1a", 0.6564, 0.7569, 0.0299], ["O", "1a", 0.6576, 0.4144, 0.687], ["O", "1a", 0.6579, 0.0906, 0.3586], ["O", "1a", 0.8645, 0.2582, 0.9873], ["O", "1a", 0.8775, 0.5979, 0.3284], ["O", "1a", 0.8905, 0.9415, 0.6606]], "relaxed_in": "r²SCAN+U (U = 1.7 eV on Mn)", "starting_structure": "a calculated one from the Materials Project"}, "values": {"electron_mass_mₑ": 5.7, "electron_masses_by_direction_mₑ": {"at 2° from a": 2.2, "at 9° from the normal to the ab plane": 15, "at 5° from the normal to the ac plane": "over 50"}, "electron_density_of_states_mass_mₑ": 6.1, "effective_density_of_conduction_states_at_300_K_per_cm3": 3.8e+20, "distance_to_the_next_conduction_band_of_its_spin_eV": 0.3, "hole_mass_mₑ": 4.5, "hole_masses_by_direction_mₑ": {"at 4° from a": 1.7, "at 8° from the normal to the ac plane": 20, "at 20° from c": 35}, "hole_density_of_states_mass_mₑ": 6.6, "effective_density_of_valence_states_at_300_K_per_cm3": 4.2e+20, "distance_to_the_next_valence_band_of_its_spin_eV": 0.04}, "ground_state": {"method": "r²SCAN+U", "program": "dft", "energy_above_hull_meV_per_atom": 38, "magnetic_order": "antiferromagnetic"}, "notes_on_the_results": {"notes": ["Electrons: 2.22 mₑ at 2° from a, 15.2 at 9° from the normal to the ab plane and 120 at 5° from the normal to the ac plane, with a harmonic mean of 5.72. Their density-of-states mass, with all bands and valleys, is 6.14 mₑ. At the edge's own wavevector, the next band of its spin lies 0.34 eV higher. Among the states within 0.1 eV of the edge, that vertical distance falls to about 0.30 eV.", "The gap of these bands, 1.46 eV, is well under HSE06's, 2.70, but HSE06 can overstate the gaps of such compounds, so either may be the nearer."], "on_the_method": {"known_error": "We have no test on magnets or on bands as narrow as its electrons' and holes', whose masses depend strongly on the functional and the U, and whose real carriers often hop as small polarons."}}, "run_times": {"this_property": ["r²SCAN+U single point with band energies, 4 runs (46 atoms, 105 k-points, spin-polarised): from 2.3 min (bands at 64 k-points) to 9.2 min (bands at 320 k-points) on 16 vCPUs (Intel Xeon), summing to 26 min.", "BoltzTraP2, band interpolation and Boltzmann transport (46 atoms, 16 bands, 310 irreducible k-points): 6 s on 4 vCPUs (AMD EPYC).", "Together these used 6.9 vCPU-hours."]}}